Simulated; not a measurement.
{"formula": "Pt3Sb2", "space_group": "P-3m1", "property": "relaxed structure and formation energy", "method": {"name": "r²SCAN", "program": "our DFT code", "known_error": "On compounds other than oxides and halides in our tests, it missed measured formation enthalpies by 0.06 eV per atom and volumes by 1.6% on average. Its competing phases and elements may have used any of our builds. Put on one zero, their energies agreed within 0.13 meV per atom in nine of ten, but about one magnetic run in fifty ended in another state."}, "notes": ["A learned potential took the relaxation's first steps, and DFT finished it. No distortion of lower symmetry was looked for, except any that an order of spins or orbitals brings, so the crystal may be unstable against one.", "The values with spin–orbit coupling rest on a further run, with no atom moved. All the others leave it out. In our tests on six compounds, our DFT code and VASP differed by 0.01 eV per atom on average in the coupling's effect on the formation energy.", "The hull is built from a list of measured and predicted phases of these elements, in the same method. Most of those were relaxed by a learned potential and then loosely by DFT, which in a few left the potential's cell as it was.", "In our tests the cohesive energies of 22 transition metals missed by 0.4 eV per atom on average, and a compound carries its elements' errors in proportion.", "The states at the Fermi level are averaged over about 0.1 eV.", "A label such as Pt1 counts that element's sites, in the structure's order.", "The formation energy is relative to fcc Pt and rhombohedral Sb."], "values": {"formation_energy_eV_per_atom": -0.297, "energy_above_hull_meV_per_atom": 90, "cohesive_energy_eV_per_atom": 4.72, "band_gap_eV": 0.0, "states_at_fermi_level_per_eV_per_atom": 0.4, "unenhanced_sommerfeld_coefficient_mJ_per_K2_per_mol_of_atoms": 0.95, "density_g_per_cm3": 13.76, "volume_Å3_per_atom": 20.0, "magnetic_order": "none", "formation_energy_with_spin_orbit_eV_per_atom": -0.249, "band_gap_with_spin_orbit_eV": 0.0, "states_at_fermi_level_with_spin_orbit_per_eV_per_atom": 0.39, "dimensions_of_bonding": 3, "is_polar": false, "nearest_neighbours_Å": {"Pt–Sb": 2.62, "Pt–Pt": 2.87}, "neighbours": {"Pt1": "6 Pt at 2.87 Å and 6 Sb at 3.08 Å", "Pt2": "5 Sb (3 at 2.62, 1 at 2.85 and 1 at 2.93 Å) and 3 Pt at 2.87 Å", "Sb": "8 Pt at 2.62 to 3.08 Å"}, "shortest_distances_of_other_pairs_Å": {"Sb–Sb": 3.53}, "lowest_mixture_of_other_formulas": [{"formula": "Pt2Sb", "space_group": "Aea2", "share_of_atoms": 0.8, "formation_energy_eV_per_atom": -0.332, "structure_is_by_analogy": true}, {"formula": "PtSb2", "space_group": "Pa-3", "share_of_atoms": 0.2, "formation_energy_eV_per_atom": -0.53, "structure_is_from": "the Materials Project"}], "energy_above_that_mixture_meV_per_atom": 75}, "structure": {"cell": {"a": 4.47, "c": 5.778}, "sites": [["Pt", "1a", 0, 0, 0], ["Pt", "2d", "1/3", "2/3", 0.2158], ["Sb", "2d", "1/3", "2/3", 0.7086]], "relaxed_in": "r²SCAN", "before_relaxation": {"source": "a calculated one from the Alexandria database", "space_group": "P-3m1", "cell": {"a": 4.505, "c": 5.829}, "sites": [["Pt", "1a", 0, 0, 0], ["Pt", "2d", "1/3", "2/3", 0.2146], ["Sb", "2d", "1/3", "2/3", 0.7078]]}}, "notes_on_the_results": {"notes": ["The crystal lies 90 meV per atom above another structure of this formula, one from our own calculations in space group R32. That structure has a formation energy of −0.387 eV per atom and 21.1 Å³ per atom, and is listed with 5 atoms in its primitive cell. On its own mesh of k-points, that structure's gap is zero in r²SCAN.", "Another structure of this formula, one from the Materials Project in space group Ibam, lies 82 meV per atom below the crystal.", "No lower state came from starting with parallel spins."]}, "run_times": {"relaxation_and_ground_state": ["The learned potential PET-MAD, first guess at the structure, which DFT may not use (5 atoms): 9 s on 4 vCPUs (Intel Xeon).", "Our DFT code, r²SCAN single point, 5 runs (5 atoms): from 8 s (100 k-points, spin-polarised) to 14 s (972 k-points) on 4 vCPUs (Intel Xeon), summing to 55 s.", "Our DFT code, r²SCAN relaxation (5 atoms, 525 k-points, 6 steps): 19 s on 4 vCPUs (Intel Xeon).", "Our DFT code, r²SCAN relaxation (5 atoms, 972 k-points, 6 steps): 6 s on 16 vCPUs (AMD EPYC).", "Our DFT code, r²SCAN single point with band energies (5 atoms, 525 k-points, bands at 231 k-points): 19 s on 4 vCPUs (Intel Xeon).", "Our DFT code, r²SCAN single point with density of states (5 atoms, 240 k-points, 1,920-point k-mesh for the density of states): 13 s on 4 vCPUs (Intel Xeon).", "Our DFT code, r²SCAN+SOC single point with density of states (5 atoms, 240 k-points, 1,920-point k-mesh for the density of states): 45 s on 16 vCPUs (Intel Xeon).", "Together these used 21 vCPU-minutes."]}}